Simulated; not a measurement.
{"formula": "NbPtGe", "space_group": "P-62m", "property": "a calculation that gave no result", "of": {"calculation": "a calculation of field gradients", "settings": {"element": "Pt", "spin_orbit": false}}, "method": {"name": "a calculation of field gradients, for the crystal as relaxed in r²SCAN", "program": "dft"}, "notes": ["The remaining notes are on the crystal's structure and ground state.", "r²SCAN can give a metal moments that are too large, or that the real one lacks, and can choose the wrong order."], "caution": "The crystal's structure or ground state is in some doubt; see the notes after the results.", "structure": {"cell": {"a": 6.532, "c": 3.925}, "sites": [["Nb", "3f", 0.4112, 0, 0], ["Pt", "3g", 0.7404, 0, 0.5], ["Ge", "1a", 0, 0, 0], ["Ge", "2d", "1/3", "2/3", 0.5]], "relaxed_in": "r²SCAN", "starting_structure": "a calculated one from the Open Quantum Materials Database"}, "ground_state": {"method": "r²SCAN", "program": "dft", "energy_above_hull_meV_per_atom": 41, "magnetic_order": "antiferromagnetic"}, "notes_on_the_results": {"notes": ["The electrons settled in another state when they were calculated again.", "The remaining notes are on the crystal's structure and ground state.", "The crystal lies 41 meV per atom above another structure of this formula, one from the Materials Project in space group Pnma.", "In its magnetic order, a distortion shifts atoms by up to 0.01 Å, which is averaged out in the structure that is given."]}, "run_times": {"this_calculation": ["r²SCAN single point with electric field gradients (18 atoms, 640 k-points, spin-polarised, 800 eV cutoff): 7.8 min on 32 vCPUs (Intel Xeon).", "r²SCAN single point with electric field gradients, 2 runs (18 atoms, 384 k-points, spin-polarised, 800 eV cutoff): 9.2 to 13 min each on 16 vCPUs (Intel Xeon).", "Together these used 10 vCPU-hours."]}}